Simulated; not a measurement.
{"film": "amorphous In–Ga–Zn oxide (In:Ga:Zn = 5:1:3)", "defect": "an oxygen vacancy", "method": "Plane-wave PAW DFT in VASP 6.6.1, with the potentials In_d, Ga_d_GW, Zn, O and H, at 450 eV, in a periodic amorphous cell of about 72 metal atoms, made self-consistent at the one k-point (¼, ¼, ¼). Each run begins with a rough one in PBEsol, which in a charged cell gives a BRMIX warning, as it starts from neutral atoms. Every run is a single point at a structure that r²SCAN relaxed in our DFT code, in a cell that a learned potential had quenched. A defect's structure is a minimum from a search about one site. It needn't be the lowest there, nor its charge the stable one. The cell has one defect for about 100 O, and a uniform background cancels any charge. Its O are matched to the perfect film's by the least movement, which also names any vacant site, and a distance from the defect is from the nearest of that site and its H. r²SCAN and LAK are meta-GGAs, and HSE06 is a screened hybrid. A hyperfine coupling, as ESR or ENDOR sees it, is between the cell's one unpaired electron and a nucleus, with the atoms at rest, scalar relativity and no spin–orbit coupling. It has an isotropic (Fermi contact) part and a dipolar one, and its principal values include both. The core's polarisation is included for O, and left out for the metals. The nuclear g-factors are 5.586 for ¹H, −0.758 for ¹⁷O, 1.231 for ¹¹⁵In, 1.344 for ⁶⁹Ga and 0.350 for ⁶⁷Zn, from PySCF's table. An atom's spin is that within its own sphere, so the atoms' spins add up to less than one, and H's small sphere holds only about 37% of a neutral H atom's. The spread is the share of the atoms over which the spin lies, by the participation ratio of their spins' sizes. The pattern's standard deviation is that in field of all the ESR lines together, resolved splittings included, from the couplings of all the cell's In, Ga and H, taken as those isotopes, over all directions, at a g of 2 and in a much greater field. It isn't one line's width, and where one nucleus gives most of it, ESR may see separate lines. In, Ga and Zn count as bonded to O within 2.65, 2.35 and 2.5 Å, and to H within 2.45, 2.2 and 2.25, and H to O within 1.3.", "film's_making": "The film is modelled by 6 cubic, periodic and stoichiometric cells of 168 atoms, with no surface and no hydrogen of their own. A learned potential cooled each from a melt, at 10 K/ps from 1,900 to 700 K, at no pressure. 2 more of this film's cells were dropped for beginning to crystallise. r²SCAN relaxed the cells to zero pressure, though a cube keeps a shear stress of about 1 GPa, and aged them: it put a vacancy (neutral, and +2) or a proton at each O, or a hydride beside each metal atom, relaxed, undid that and relaxed again, and kept any form that was over 0.04 eV lower with no O–O or metal–metal bond. A wider search can still find lower ones. A sputtered or ALD film isn't made so, and its structure may differ.", "known_errors": "Such a form is almost never the stable one, and many sites have none. Of about 2,100, 99% lay over the mean of the two neighbouring charges in HSE06, and a neutral H atom by 1.7 to 3.2 eV. In eight small radicals in r²SCAN, each element's largest principal values were on average within 3% of those of PySCF with all electrons. In another, whose spin lies in a p orbital of O, r²SCAN's isotropic part there was 50% too large, and HSE06's 4%. At a Zn with spin in its d shell, the core's term that is left out can exceed the isotropic coupling. In six defects' cells in r²SCAN, four k-points moved the largest isotropic coupling by at most 3%, though in three the gap closed, so a larger cell, which wasn't tried, might not hold the electron so. LAK's and HSE06's values are at r²SCAN's structure, and would differ at their own. No second code has repeated a film.", "lab_check": "Against the largest principal values at ten nuclei, of interstitial Zn in ZnSe, H in CaF₂, muonium in MgO and the radicals ZnH, GaO and InO, HSE06's median miss was 5%, with eight within 30%, which passes our bars of 15% and three quarters. r²SCAN's was 5%, and LAK's 6%. But the only Ga and In among them, in GaO and InO, were 46 and 68% too small in HSE06, 30 and 44% in r²SCAN, and 10 and 12% in LAK. We found no measured coupling of a vacancy, or in a film.", "series": "Hyperfine couplings: oxygen vacancies in amorphous In–Ga–Zn oxide (In:Ga:Zn = 5:1:3)", "cell": {"name": "cell 2, site 151", "atoms_with_no_defect": "In40 Ga8 Zn24 O96", "side_Å": 12.97, "film's_density_g/cm³": 6.31}, "charge": "+1", "metals_about_the_vacant_site_in_the_perfect_film": "GaZn2", "atoms_within_4_Å_of_the_defect_or_described_below,_by_their_numbers_in_this_cell,_xyz_in_Å": "the vacant site: 0.00 0.00 0.00; Ga 43: 0.68 -1.59 -0.63; Zn 64: 1.09 1.61 -0.46; Zn 67: -1.26 0.24 1.74; O 81: -1.93 1.19 -1.49; O 83: -0.89 -2.24 -1.31; O 162: 1.49 -2.32 0.90; In 8: -2.44 -0.80 -1.45; O 101: -0.82 -1.41 2.52; O 122: 1.78 2.40 1.12; O 93: 1.99 -1.70 -1.89; O 104: 2.53 1.22 -1.79; O 136: 0.37 2.92 -1.69; O 109: -2.75 1.32 1.52; Ga 42: 2.70 -1.12 1.79; O 157: 1.85 -0.03 3.02; Zn 51: 0.76 2.16 2.71; O 153: 0.45 0.34 -3.52; Ga 44: 2.08 -0.22 -2.95; O 133: -3.39 -1.43 0.57; O 145: -0.79 1.27 3.46; In 29: -0.87 1.98 -3.20; O 73: 3.85 -0.34 0.55; In 36: -3.01 2.56 -0.21; Zn 49: 0.29 -3.11 2.43; In 10: 2.67 -4.32 0.72", "electrons": "one more than O²⁻, OH⁻, H⁻ and H₂ need", "spin's_spread": {"r²SCAN": 0.066, "LAK": 0.066, "HSE06": 0.056}, "atom_with_the_most_spin_in_its_sphere": {"r²SCAN": "Ga 43", "LAK": "Ga 43", "HSE06": "Ga 43"}, "nuclei,_which_are_any_H_and_the_atoms_with_the_most_spin_or_contact_density": [{"nucleus": "⁶⁹Ga of atom 43", "neighbours": "O at 1.82, 1.83 and 1.88 Å; nearest metal Ga at 3.04 Å", "from_the_defect_Å": 1.84, "in_the_perfect_film": "O at 1.83, 1.85, 1.86 and 1.90 Å; nearest metal Ga at 3.08 Å", "moved_from_there_Å": 0.09, "spin_in_s,_p_and_d": {"r²SCAN": "0.048 0.071 0.011", "LAK": "0.048 0.069 0.010", "HSE06": "0.049 0.074 0.012"}, "isotropic_coupling_MHz": {"r²SCAN": 903, "LAK": 918, "HSE06": 904}, "principal_values_MHz": {"r²SCAN": [852, 854, 1003], "LAK": [863, 865, 1025], "HSE06": [851, 853, 1007]}}, {"nucleus": "⁶⁷Zn of atom 64", "neighbours": "O at 1.90, 1.93 and 2.00 Å; nearest metal Zn at 2.94 Å", "from_the_defect_Å": 2.0, "in_the_perfect_film": "O at 1.94, 1.94, 1.96 and 2.04 Å; nearest metal Zn at 2.97 Å", "moved_from_there_Å": 0.09, "spin_in_s,_p_and_d": {"r²SCAN": "0.024 0.032 0.007", "LAK": "0.022 0.032 0.009", "HSE06": "0.025 0.033 0.006"}, "isotropic_coupling_MHz": {"r²SCAN": 106, "LAK": 94, "HSE06": 107}, "principal_values_MHz": {"r²SCAN": [99, 101, 119], "LAK": [86, 89, 108], "HSE06": [100, 102, 120]}}, {"nucleus": "¹⁷O of atom 83", "neighbours_(and_how_many_O_each_metal_has)": "Ga at 1.83 Å (3 O), In at 2.13 Å (5 O), In at 2.31 Å (5 O)", "from_the_defect_Å": 2.75, "in_the_perfect_film": "Ga at 1.86 Å (4 O), In at 2.14 Å (5 O), In at 2.24 Å (5 O)", "moved_from_there_Å": 0.14, "spin_in_s,_p_and_d": {"r²SCAN": "0.003 0.054 0.000", "LAK": "0.004 0.057 0.000", "HSE06": "0.004 0.053 0.000"}, "isotropic_coupling_MHz": {"r²SCAN": -29.4, "LAK": -31.4, "HSE06": -28.4}, "principal_values_MHz": {"r²SCAN": [-18.4, -18.8, -50.9], "LAK": [-20.9, -20.9, -52.5], "HSE06": [-17.2, -17.9, -50.2]}}, {"nucleus": "¹⁷O of atom 162", "neighbours_(and_how_many_O_each_metal_has)": "Ga at 1.88 Å (3 O), Ga at 1.91 Å (4 O), Zn at 2.10 Å (5 O), In at 2.33 Å (5 O)", "from_the_defect_Å": 2.9, "in_the_perfect_film": "Ga at 1.90 Å (4 O), Ga at 1.91 Å (4 O), Zn at 2.10 Å (5 O), In at 2.27 Å (5 O)", "moved_from_there_Å": 0.05, "spin_in_s,_p_and_d": {"r²SCAN": "0.004 0.036 0.000", "LAK": "0.004 0.040 0.000", "HSE06": "0.004 0.035 0.000"}, "isotropic_coupling_MHz": {"r²SCAN": -33.1, "LAK": -34.0, "HSE06": -34.2}, "principal_values_MHz": {"r²SCAN": [-25.4, -25.6, -48.2], "LAK": [-26.1, -26.5, -49.4], "HSE06": [-26.5, -26.8, -49.2]}}, {"nucleus": "⁶⁷Zn of atom 67", "neighbours": "O at 1.86, 1.88 and 2.05 Å; nearest metal Zn at 2.95 Å", "from_the_defect_Å": 2.16, "in_the_perfect_film": "O at 1.93, 1.95, 1.96 and 2.11 Å; nearest metal Zn at 2.92 Å", "moved_from_there_Å": 0.22, "spin_in_s,_p_and_d": {"r²SCAN": "0.004 0.012 0.010", "LAK": "0.001 0.011 0.012", "HSE06": "0.004 0.012 0.008"}, "isotropic_coupling_MHz": {"r²SCAN": 16.8, "LAK": 5.6, "HSE06": 17.5}, "principal_values_MHz": {"r²SCAN": [12.4, 15.9, 21.9], "LAK": [0.8, 4.8, 11.2], "HSE06": [13.4, 16.3, 22.7]}}, {"nucleus": "¹¹⁵In of atom 10", "neighbours": "O at 2.06, 2.11, 2.13, 2.14 and 2.33 Å; nearest metal In at 3.16 Å", "from_the_defect_Å": 5.13, "in_the_perfect_film": "O at 2.06, 2.12, 2.14, 2.15 and 2.27 Å; nearest metal In at 3.16 Å", "moved_from_there_Å": 0.02, "spin_in_s,_p_and_d": {"r²SCAN": "0.002 0.001 0.001", "LAK": "0.002 0.001 0.001", "HSE06": "0.002 0.001 0.001"}, "isotropic_coupling_MHz": {"r²SCAN": 54.1, "LAK": 41.0, "HSE06": 48.2}, "principal_values_MHz": {"r²SCAN": [52.1, 52.6, 57.5], "LAK": [39.0, 39.4, 44.6], "HSE06": [46.3, 46.6, 51.8]}}], "ESR_pattern's_standard_deviation_mT": {"whole": {"r²SCAN": 37.2, "LAK": 37.6, "HSE06": 37.1}, "without_the_nucleus_that_adds_most": {"r²SCAN": 8.8, "LAK": 7.6, "HSE06": 7.9}}, "run_times": ["r²SCAN single point with spin, and hyperfine couplings, in VASP (167 atoms): 1,758 s on 16 vCPUs (Intel Xeon).", "LAK single point with spin, and hyperfine couplings, in VASP (167 atoms): 2,014 s on 16 vCPUs (Intel Xeon).", "HSE06 single point with spin, and hyperfine couplings, in VASP (167 atoms): 4,067 s on 32 vCPUs (AMD EPYC)."]}